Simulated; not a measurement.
{"material": "amorphous SiO₂/largely crystalline HfO₂ with an oxide layer of 75% Lu and 25% Ho", "family": "dipole layers between amorphous silica and largely crystalline hafnia", "design": {"dopant": "Ho", "codopant": "Lu", "share": 75}, "added_cations_1e14_per_cm2": {"Ho": 1.81, "Lu": 5.44}, "method": "Learned potentials made this structure. NEP89 quenched the two films, and PET-MAD relaxed them, and then, with every mass set to 25 u, melted the middle of the stack at 5000 K, held it at 3200 K for 4.5 ps, cooled it to 1400 K in 9 ps and then to 100 K, and relaxed it. r²SCAN in our DFT code at 500 eV (PAW, Γ point, dipole correction) then relaxed it for up to 12 steps, towards 0.12 eV/Å. Atoms tagged 0 stayed where the potentials put them, and those tagged 2 moved as one body. The undoped stacks' and crystalline oxides' values were calculated beforehand in our DFT code, with the same PAW files. A threshold shift is the vacuum step of a blank, which is the same stack with a layer of HfO₂, less this stack's. The learned potential is poor for open 4f shells, so it melted Y in place of Ho, and only the DFT relaxation tells the two apart. There Ho is trivalent, with its 4f electrons held in the core, so their levels are left out of the gap.", "check_against_measurements": "This method missed its check: for six elements, differences between mean shifts were 0.32 V off, where 0.25 was allowed and predicting no change gives 0.44. That supports a large change's direction, and not its size. The other quantities are unchecked. No measured shift was compared for Ho. No measured shift was compared for Lu.", "limits": "There is no silicon channel, gate metal or fixed charge, and the layer was put at the interface by hand. The potentials have no explicit long-range electrostatics. PET-MAD's energies favour large dipoles more than r²SCAN's do, so it probably exaggerates differences between layers. The slab's free faces can set its gap. The melt's height is fixed by an assumed volume for each oxide, which the added thickness mostly repeats.", "note": "This is one small glass. Its step scatters from glass to glass by 0.6 to 1.2 V, depending on the layer, so only the mean of many is a prediction. A state's shares are as our DFT code divides it among the atoms, and another division would give other shares.", "caution": "Some of these results are doubtful; see the notes after them.", "zero_of_the_shifts": "The blank only adds HfO₂ to HfO₂, which should shift nothing, yet its vacuum step lies 0.26 ± 0.05 V from that of the stack with no layer, for an unknown cause. So the zero of these shifts is unsure by about that much, and those from the blank were mostly more negative than the measured ones. This layer's mean shift is negative from the blank and positive from the stack with no layer, so the calculation doesn't show which way it moves a threshold.", "threshold_shift_of_all_cells_V": {"mean": -0.136, "standard_error": 0.077, "cells": 128, "mean_from_the_stack_with_no_layer": 0.129}, "r2SCAN": {"vacuum_step_hafnia_less_silica_eV": 0.766, "slab_gap_eV": 2.787, "highest_filled_state_shares": {"O": 0.95, "Si": 0.0, "Hf": 0.04, "Lu": 0.01, "Ho": 0.0}, "lowest_empty_state_shares": {"O": 0.57, "Si": 0.42, "Hf": 0.0, "Lu": 0.01, "Ho": 0.0}, "threshold_shift_V": -2.291, "largest_force_left_eV_per_angstrom": 0.114, "dopants": {"Ho": {"effective_coordination_number": 4.91, "oxygen_bond_angstrom": 2.241, "share_of_its_oxygens_on_Si": 0.2, "share_of_its_oxygens_on_Hf": 0.7}, "Lu": {"effective_coordination_number": 5.16, "oxygen_bond_angstrom": 2.182, "share_of_its_oxygens_on_Si": 0.44, "share_of_its_oxygens_on_Hf": 0.52}}, "Si_O_Si_bridges": 42, "oxygens_on_one_Si": 11, "O_O_bonds": 0}, "structure_from_the_learned_potentials": {"cell_angstrom": [10.5, 10.5, 29.0], "elements": "O Si Si O O O Si O O O O Si O Si Si O Si Si O O O Si Si O O O O O O O O O Si O O O Si Si O O O Si O O O O Si O Si O Si O O O O Si O O Si Si O O Si Si O O Si O Si O O O Hf O O Hf O O Hf O O O Hf Hf Hf O O Hf O O Hf O O Hf O O O Hf O O O O O O Hf Hf O O O O O O O O O O O Hf Hf O O O O O O Hf Hf O O Hf O O Hf Hf Hf O O O O Hf O Hf Hf Hf O O Lu Lu O O Lu O Lu Ho O O Ho O O Lu Lu O O O", "tags": "11011110011110101111101110110111100101000000001100000110011111001001000012212211222112212211122211111112211121121222122111212212221122222111122111111111111111111111", "positions_angstrom": [[1.143, 2.355, 9.678], [2.349, 8.716, 9.183], [0.545, 3.571, 8.768], [8.676, 3.287, 14.025], [0.02, 4.628, 9.87], [7.326, 2.337, 11.876], [3.463, 3.492, 12.886], [4.433, 6.752, 5.181], [5.133, 9.379, 5.677], [9.207, 10.443, 10.648], [4.841, 5.502, 9.391], [9.604, 5.628, 10.769], [7.726, 10.155, 15.652], [8.955, 9.348, 6.818], [3.504, 0.633, 14.189], [5.259, 4.156, 5.237], [0.285, 7.402, 13.103], [5.325, 8.948, 13.306], [9.891, 0.364, 13.763], [3.555, 9.804, 9.426], [8.571, 4.772, 11.704], [8.358, 6.497, 8.071], [0.727, 10.394, 13.05], [4.812, 3.397, 11.932], [2.142, 3.418, 11.905], [4.256, 7.725, 7.619], [8.829, 6.539, 9.627], [10.499, 6.546, 11.71], [6.817, 6.023, 7.995], [3.365, 2.181, 13.829], [1.565, 6.859, 13.896], [2.015, 10.4, 14.137], [5.107, 10.419, 9.393], [9.848, 2.943, 7.794], [9.446, 10.3, 8.032], [1.339, 0.882, 11.886], [4.066, 5.213, 5.615], [1.039, 2.369, 11.353], [5.896, 3.523, 7.648], [5.955, 1.586, 5.722], [10.474, 4.151, 5.505], [6.244, 3.152, 6.102], [1.408, 8.662, 7.855], [2.59, 8.597, 5.614], [10.284, 9.016, 5.892], [8.441, 7.936, 7.392], [5.966, 2.792, 10.991], [10.012, 2.669, 11.776], [6.064, 0.06, 6.336], [7.864, 3.404, 5.915], [1.165, 8.214, 6.322], [2.559, 4.74, 5.168], [1.379, 4.453, 7.671], [5.443, 1.383, 10.282], [8.782, 8.671, 17.969], [1.242, 4.994, 6.119], [0.971, 6.608, 6.151], [2.743, 7.114, 9.385], [8.672, 3.311, 12.437], [10.142, 10.058, 9.488], [6.19, 9.49, 10.073], [6.646, 3.872, 9.983], [9.262, 3.897, 6.579], [3.867, 6.323, 8.408], [9.415, 7.506, 13.949], [5.434, 0.229, 7.835], [4.122, 8.143, 6.02], [1.033, 9.453, 9.957], [6.134, 4.733, 8.709], [9.126, 5.378, 7.221], [7.634, 10.082, 6.178], [3.843, 5.244, 7.214], [3.798, 2.201, 18.609], [5.53, 7.563, 22.016], [5.528, 10.287, 21.822], [0.258, 2.102, 18.407], [9.029, 7.563, 22.014], [7.281, 5.077, 23.777], [8.791, 8.439, 15.604], [5.42, 3.326, 18.2], [9.032, 10.286, 21.823], [0.278, 2.636, 23.827], [9.029, 3.784, 23.404], [9.122, 4.765, 19.741], [7.278, 2.248, 18.369], [3.778, 5.078, 23.777], [9.027, 2.312, 22.014], [3.787, 7.286, 18.219], [3.778, 7.886, 23.829], [7.279, 2.635, 23.832], [8.972, 10.002, 19.646], [5.082, 8.535, 14.869], [0.084, 5.119, 16.024], [9.03, 9.033, 23.406], [0.28, 7.885, 23.829], [0.28, 10.328, 23.779], [3.825, 0.901, 20.179], [2.009, 4.8, 19.732], [0.274, 8.933, 19.727], [5.525, 0.797, 18.113], [7.275, 6.163, 20.175], [5.542, 8.629, 17.908], [0.265, 0.921, 20.115], [0.278, 5.078, 23.777], [2.03, 3.783, 23.404], [7.262, 7.322, 18.421], [3.757, 6.156, 20.074], [0.163, 8.675, 16.223], [7.279, 10.326, 23.779], [2.11, 0.826, 18.246], [0.337, 1.471, 16.408], [9.031, 5.037, 21.82], [0.377, 3.597, 19.873], [2.03, 10.286, 21.822], [5.53, 5.037, 21.821], [5.53, 2.312, 22.017], [7.236, 0.9, 20.139], [5.53, 3.784, 23.404], [7.279, 6.448, 22.303], [1.985, 6.056, 18.156], [8.94, 6.033, 18.206], [7.318, 3.67, 19.839], [2.03, 2.312, 22.014], [3.836, 8.839, 19.847], [3.779, 2.636, 23.83], [3.779, 1.197, 22.305], [5.529, 4.767, 19.716], [7.28, 7.885, 23.831], [2.028, 5.037, 21.821], [2.03, 9.033, 23.405], [8.962, 0.918, 18.206], [3.72, 3.608, 20.034], [0.278, 6.447, 22.303], [5.53, 9.034, 23.406], [0.278, 1.197, 22.304], [2.029, 7.564, 22.012], [3.779, 10.327, 23.78], [2.233, 8.722, 17.929], [0.282, 6.137, 20.17], [2.078, 9.911, 19.72], [7.226, 8.838, 19.903], [7.278, 1.198, 22.305], [3.779, 6.448, 22.303], [5.545, 9.972, 19.721], [3.788, 0.454, 15.775], [7.47, 2.642, 16.401], [7.303, 0.007, 11.488], [8.95, 1.449, 15.394], [5.562, 6.094, 18.214], [7.654, 6.952, 16.259], [0.246, 7.469, 18.176], [3.469, 4.718, 13.908], [1.619, 10.216, 16.386], [8.576, 4.782, 16.223], [4.618, 10.493, 13.202], [9.155, 3.444, 18.086], [2.102, 4.912, 16.184], [3.535, 6.626, 16.267], [6.871, 9.226, 12.968], [3.618, 6.849, 14.138], [5.697, 9.991, 16.306], [0.66, 8.889, 12.52], [2.188, 3.386, 17.92], [4.489, 7.861, 12.503]]}, "structure_after_r2SCAN": {"cell_angstrom": [10.5, 10.5, 29.0], "elements": "O Si Si O O O Si O O O O Si O Si Si O Si Si O O O Si Si O O O O O O O O O Si O O O Si Si O O O Si O O O O Si O Si O Si O O O O Si O O Si Si O O Si Si O O Si O Si O O O Hf O O Hf O O Hf O O O Hf Hf Hf O O Hf O O Hf O O Hf O O O Hf O O O O O O Hf Hf O O O O O O O O O O O Hf Hf O O O O O O Hf Hf O O Hf O O Hf Hf Hf O O O O Hf O Hf Hf Hf O O Lu Lu O O Lu O Lu Ho O O Ho O O Lu Lu O O O", "tags": "11011110011110101111101110110111100101000000001100000110011111001001000012212211222112212211122211111112211121121222122111212212221122222111122111111111111111111111", "positions_angstrom": [[1.167, 2.335, 9.616], [2.354, 8.704, 9.188], [0.545, 3.571, 8.768], [8.786, 3.203, 14.027], [-0.025, 4.593, 9.843], [7.37, 2.315, 11.876], [3.492, 3.282, 12.831], [4.433, 6.752, 5.181], [5.133, 9.379, 5.677], [9.181, 10.405, 10.612], [4.838, 5.491, 9.383], [9.582, 5.587, 10.756], [7.721, 9.752, 15.496], [8.955, 9.348, 6.818], [3.489, 0.345, 14.003], [5.259, 4.156, 5.237], [0.292, 7.312, 13.004], [5.295, 8.631, 13.087], [9.766, 0.352, 13.5], [3.572, 9.782, 9.418], [8.579, 4.734, 11.722], [8.358, 6.497, 8.071], [0.642, 10.318, 12.911], [4.857, 3.36, 11.91], [2.198, 3.283, 11.831], [4.256, 7.725, 7.619], [8.81, 6.519, 9.627], [10.584, 6.465, 11.606], [6.817, 6.023, 7.995], [3.476, 1.901, 13.65], [1.61, 6.833, 13.757], [1.928, 10.274, 13.99], [5.133, 10.398, 9.399], [9.848, 2.943, 7.794], [9.446, 10.3, 8.032], [1.307, 0.787, 11.761], [4.066, 5.213, 5.615], [1.05, 2.294, 11.282], [5.896, 3.523, 7.648], [5.955, 1.586, 5.722], [10.474, 4.151, 5.505], [6.244, 3.152, 6.102], [1.408, 8.662, 7.855], [2.59, 8.597, 5.614], [10.284, 9.016, 5.892], [8.441, 7.936, 7.392], [6.021, 2.759, 10.981], [10.046, 2.654, 11.715], [6.064, 0.06, 6.336], [7.864, 3.404, 5.915], [1.165, 8.214, 6.322], [2.559, 4.74, 5.168], [1.379, 4.453, 7.671], [5.477, 1.354, 10.282], [8.752, 8.208, 17.756], [1.242, 4.994, 6.119], [0.971, 6.608, 6.151], [2.731, 7.096, 9.367], [8.729, 3.265, 12.441], [10.14, 10.018, 9.481], [6.232, 9.466, 10.041], [6.666, 3.851, 9.962], [9.262, 3.897, 6.579], [3.867, 6.323, 8.408], [9.407, 7.274, 13.814], [5.434, 0.229, 7.835], [4.122, 8.143, 6.02], [1.034, 9.418, 9.949], [6.134, 4.733, 8.709], [9.126, 5.378, 7.221], [7.634, 10.082, 6.178], [3.843, 5.244, 7.214], [3.8, 1.742, 18.466], [5.539, 7.031, 21.846], [5.538, 9.755, 21.652], [0.276, 1.64, 18.263], [9.039, 7.031, 21.844], [7.291, 4.545, 23.607], [8.759, 8.036, 15.543], [5.413, 2.878, 18.048], [9.041, 9.754, 21.653], [0.288, 2.104, 23.657], [9.039, 3.252, 23.234], [9.155, 4.285, 19.574], [7.262, 1.8, 18.197], [3.788, 4.546, 23.607], [9.037, 1.78, 21.844], [3.816, 6.85, 18.106], [3.788, 7.354, 23.659], [7.288, 2.103, 23.663], [8.992, 9.52, 19.452], [5.048, 8.224, 14.657], [0.169, 5.155, 16.055], [9.04, 8.501, 23.236], [0.29, 7.353, 23.659], [0.29, 9.796, 23.61], [3.843, 0.398, 20.0], [2.026, 4.313, 19.587], [0.276, 8.435, 19.473], [5.528, 0.365, 17.949], [7.259, 5.665, 20.013], [5.56, 8.198, 17.734], [0.249, 0.404, 19.938], [0.288, 4.546, 23.607], [2.04, 3.251, 23.234], [7.252, 6.844, 18.28], [3.792, 5.655, 19.934], [0.145, 8.394, 16.052], [7.289, 9.794, 23.61], [2.106, 0.389, 18.107], [0.397, 1.101, 16.238], [9.041, 4.505, 21.65], [0.401, 3.087, 19.73], [2.04, 9.754, 21.652], [5.54, 4.505, 21.651], [5.54, 1.78, 21.847], [7.249, 0.406, 19.945], [5.54, 3.252, 23.234], [7.288, 5.916, 22.134], [2.071, 5.619, 18.044], [8.919, 5.591, 18.083], [7.354, 3.19, 19.646], [2.04, 1.78, 21.845], [3.845, 8.346, 19.688], [3.789, 2.104, 23.66], [3.789, 0.665, 22.135], [5.537, 4.299, 19.558], [7.29, 7.353, 23.661], [2.038, 4.505, 21.651], [2.039, 8.501, 23.235], [8.975, 0.471, 17.989], [3.725, 3.106, 19.899], [0.288, 5.915, 22.133], [5.54, 8.502, 23.236], [0.288, 0.665, 22.134], [2.039, 7.032, 21.843], [3.789, 9.795, 23.611], [2.274, 8.289, 17.727], [0.304, 5.625, 19.981], [2.069, 9.415, 19.546], [7.243, 8.351, 19.739], [7.288, 0.666, 22.136], [3.788, 5.916, 22.133], [5.559, 9.499, 19.559], [3.814, 0.103, 15.57], [7.448, 2.247, 16.249], [7.316, -0.063, 11.546], [8.954, 1.05, 15.381], [5.559, 5.643, 18.057], [7.659, 6.462, 16.088], [0.285, 6.941, 17.885], [3.381, 4.429, 13.929], [1.667, 9.824, 16.232], [8.683, 4.432, 16.095], [4.524, 10.147, 12.967], [9.234, 3.025, 17.863], [2.15, 4.55, 16.106], [3.542, 6.246, 16.125], [6.841, 8.967, 12.819], [3.629, 6.572, 14.017], [5.694, 9.599, 16.159], [0.536, 8.813, 12.409], [2.205, 2.962, 17.752], [4.521, 7.503, 12.287]]}, "notes_on_the_results": {"known_limit": "Where our DFT code holds a lanthanide's 4f shell in the core, it uses pslibrary's PAW files with an added f projector. That projector was set by agreement with VASP, so a repeat in VASP isn't wholly independent. "}, "run_times": ["melt and quench of 2 cells with the learned potential PET-MAD, 64 runs (164 atoms): 2,231 to 6,120 s each on 4 vCPUs (AMD EPYC, Intel Xeon).", "r²SCAN relaxation in our DFT code, 128 runs (164 atoms): 119 to 1,340 s each on 16 vCPUs (AMD EPYC, Intel Xeon).", "HSE06 single point in our DFT code, 4 runs (164 atoms): 562 to 1,025 s each on 16 vCPUs (AMD EPYC, Intel Xeon)."]}